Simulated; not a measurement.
{"formula": "Mn3W(PO4)6", "space_group": "R3", "property": "band gap and magnetic moments under pressure", "method": {"name": "r²SCAN+U (U = 1.7 eV on Mn and 3 eV on W), from cells of slightly less and more volume with the shape and atoms relaxed, at 0 K", "program": "dft", "known_error": "In our tests of r²SCAN on nine mostly stiff crystals without moments, the gap's dE/d ln V was on average 1.0 eV from the measured one and its dE/dP 7 meV per GPa, though a soft crystal's error per GPa can be many times that, and those tests say nothing of a magnet's slopes."}, "notes": ["The slopes leave out spin–orbit coupling, which can change them.", "The remaining notes are on the crystal's structure and ground state.", "In our tests on oxides, the gap in r²SCAN with a U missed measured ones by 0.5 eV on average, and was about as often too wide as too narrow.", "r²SCAN+U can choose the wrong magnetic order, or give one to a crystal that really has none."], "values": {"gap_slope_with_pressure_meV_per_GPa": 87.3, "gap_slope_with_log_volume_eV": -6.36, "least_direct_gap_slope_with_log_volume_eV": -6.45, "log_moment_slope_with_log_volume": 0.19, "hydrostatic_bulk_modulus_GPa": 72.8}, "structure": {"cell": {"a": 8.169, "c": 21.619}, "sites": [["Mn", "3a", 0, 0, 0], ["Mn", "3a", 0, 0, 0.2124], ["Mn", "3a", 0, 0, 0.5078], ["W", "3a", 0, 0, 0.7193], ["P", "9b", 0.0037, 0.291, 0.6057], ["P", "9b", 0.0099, 0.7302, 0.1107], ["O", "9b", 0.0125, 0.817, 0.0485], ["O", "9b", 0.0267, 0.1933, 0.947], ["O", "9b", 0.0845, 0.2202, 0.2617], ["O", "9b", 0.0854, 0.218, 0.556], ["O", "9b", 0.1468, 0.4766, 0.3342], ["O", "9b", 0.1527, 0.6815, 0.436], ["O", "9b", 0.1999, 0.7469, 0.8292], ["O", "9b", 0.2034, 0.7558, 0.1234]], "relaxed_in": "r²SCAN+U (U = 1.7 eV on Mn and 3 eV on W)", "starting_structure": "a calculated one from the Alexandria database"}, "ground_state": {"method": "r²SCAN+U", "program": "dft", "energy_above_hull_meV_per_atom": 10, "band_gap_eV": 2.05, "band_gap_with_spin_orbit_eV": 2.05, "magnetic_order": "ferrimagnetic"}, "notes_on_the_results": {"notes": ["With 2% less and more volume (steps of 0.02 in ln V), and the shape and atoms relaxed, in the same magnetic order, the pressure changes by +1.51 and −1.40 GPa, which is a bulk modulus of 72.8 GPa. Each 1% of volume changes a by 0.30% and c by 0.39%.", "The r²SCAN+U gap changes by +123 meV when squeezed and by −131 meV when stretched, so dE/d ln V is −6.36 eV and dE/dP is 87.3 meV per GPa.", "The least direct gap changes by +125 meV when squeezed and by −133 meV when stretched, so its dE/d ln V is −6.45 eV and its dE/dP is 88.5 meV per GPa.", "The integral of the spin density's size, which is 0.30 μB per atom, changes by −0.37% when squeezed and by +0.39% when stretched, so d ln m/d ln V is 0.19. The net moment doesn't change."]}, "run_times": {"this_property": ["r²SCAN+U relaxation in a fixed cell, 5 runs (34 atoms, 98 k-points, spin-polarised): from 61 s (4 steps) to 98 s (7 steps) on 16 vCPUs (AMD EPYC), summing to 6.9 min.", "r²SCAN+U single point with band energies, 3 runs (34 atoms, 98 k-points, spin-polarised): from 17 s (bands at 17 k-points) to 33 s (bands at 18 k-points) on 16 vCPUs (AMD EPYC), summing to 82 s.", "Together these used 2.2 vCPU-hours."]}}